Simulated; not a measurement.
{"formula": "V7Se12", "space_group": "C2/m", "property": "relaxed structure and formation energy", "method": {"name": "r²SCAN+rVV10", "program": "dft", "known_error": "On layered crystals in our tests, it missed measured formation enthalpies by 0.08 eV per atom and volumes by 1.9% on average. Its competing phases and elements may have used any of our builds. Put on one zero, their energies agreed within 0.13 meV per atom in nine of ten, but about one magnetic run in fifty ended in another state."}, "notes": ["The hull is built from a list of measured and predicted phases of these elements, in the same method. Most of those were relaxed by a learned potential and then loosely by DFT, which in a few left the potential's cell as it was.", "In our tests the cohesive energies of 22 transition metals missed by 0.4 eV per atom on average, and a compound carries its elements' errors in proportion.", "The states at the Fermi level are averaged over about 0.1 eV.", "A label such as V1 counts that element's sites, in the structure's order.", "The formation energy is relative to bcc V and trigonal Se.", "Our list of phases has no other structure of this formula, so none was compared.", "Without a U, r²SCAN+rVV10 can turn an insulating sulfide or selenide with moments into a metal, as r²SCAN did GaV₄S₈ in our tests, though most such metals had no gap in HSE06 either.", "r²SCAN+rVV10 can give a metal moments that are too large, or that the real one lacks, and can choose the wrong order.", "r²SCAN's large moments on V made several metals' volumes over 5% too large in our tests."], "structure": {"cell": {"a": 5.869, "b": 10.186, "c": 12.669, "beta": 98.82}, "sites": [["V", "2a", 0, 0, 0], ["V", "4i", 0.0795, 0, 0.2499], ["V", "8j", 0.0823, 0.334, 0.25], ["Se", "4i", 0.2087, 0, 0.6259], ["Se", "4i", 0.2938, 0, 0.8755], ["Se", "8j", 0.2056, 0.1675, 0.125], ["Se", "8j", 0.212, 0.3346, 0.6266]], "relaxed_in": "r²SCAN+rVV10", "before_relaxation": {"source": "a guess, made by putting other elements into a known structure and scaling its cell", "space_group": "C2/m", "cell": {"a": 5.818, "b": 10.078, "c": 12.933, "beta": 98.62}, "sites": [["V", "2a", 0, 0, 0], ["V", "4i", 0.0837, 0, 0.2499], ["V", "8j", 0.0831, 0.3332, 0.2477], ["Se", "4i", 0.2114, 0, 0.6297], ["Se", "4i", 0.2915, 0, 0.878], ["Se", "8j", 0.2075, 0.1662, 0.1219], ["Se", "8j", 0.2085, 0.3324, 0.6297]]}}, "values": {"formation_energy_eV_per_atom": -0.88, "energy_above_hull_meV_per_atom": 66, "cohesive_energy_eV_per_atom": 4.4, "band_gap_eV": 0.0, "states_at_fermi_level_per_eV_per_atom": 0.3, "unenhanced_sommerfeld_coefficient_mJ_per_K2_per_mol_of_atoms": 0.7, "density_g_per_cm3": 5.79, "volume_Å3_per_atom": 19.7, "magnetic_order": "antiferromagnetic", "kind_of_order_is_decided_in_this_method": true, "net_moment_μB_per_formula_unit": 0.0, "dimensions_of_bonding": 2, "is_polar": false, "nearest_neighbours_Å": {"V–Se": 2.48}, "neighbours": {"V1": "6 Se at 2.51 Å and 2 V at 3.13 Å [VSe₆ octahedron, angles 85 to 95°]", "V2": "6 Se at 2.48 to 2.51 Å and 1 V at 3.13 Å [VSe₆ trigonal prism]", "V3": "6 Se (5 at 2.50 and 1 at 2.51 Å) [VSe₆ trigonal prism]", "Se1 and Se4": "3 V at 2.48 to 2.50 Å", "Se2 and Se3": "4 V at 2.50 to 2.51 Å"}, "lowest_mixture_of_other_formulas": [{"formula": "V5Se8", "space_group": "C2/m", "share_of_atoms": 0.92, "formation_energy_eV_per_atom": -0.987, "structure_is_from": "the Materials Project"}, {"formula": "V2Se9", "space_group": "C2/c", "share_of_atoms": 0.08, "formation_energy_eV_per_atom": -0.471, "structure_is_from": "the Materials Project"}], "energy_above_that_mixture_meV_per_atom": 66}, "notes_on_the_results": {"notes": ["DFT reaches this structure both by itself and after a learned potential has taken the relaxation's first steps. No distortion of lower symmetry was looked for, except any that an order of spins or orbitals brings, so the crystal may be unstable against one.", "Through its 6 Se, V1 shares faces with 2 V, and corners with 12 V (V–Se–V 133 to 135°). Through its 6 Se, V2 shares a face with 1 V, and edges with 6 V. Through its 6 Se, V3 shares edges with 6 V, and corners with 3 V (V–Se–V 133 to 135°).", "The strongest bonds, judged by their lengths, form layers, and the shortest contact between those is Se–Se at 3.71 Å.", "It has no gap, as the valence and conduction bands overlap, by at least 0.32 eV."]}, "run_times": {"relaxation_and_ground_state": ["The learned potential PET-OMat, first guess at the structure, which DFT may not use (19 atoms): 10 s on 4 vCPUs (AMD EPYC).", "r²SCAN+rVV10 single point, 2 runs (19 atoms, 30 k-points, spin-polarised): 4.6 to 6.7 min each on 16 vCPUs (AMD EPYC).", "r²SCAN+rVV10 relaxation, 9 runs (spin-polarised): from 32 s (19 atoms, 50 k-points, 4 steps) to 2.1 min (38 atoms, 168 k-points, 2 steps) on 16 vCPUs (AMD EPYC), summing to 14 min.", "r²SCAN+rVV10 single point, 39 runs (light settings): from 15 s (19 atoms, 147 k-points) to 2.1 min (19 atoms, 147 k-points, spin-polarised) on 16 vCPUs, summing to 35 min.", "r²SCAN+rVV10 single point with band energies, 3 runs (38 atoms, 168 k-points, spin-polarised): from 75 s (bands at 15 k-points) to 3.7 min (bands at 113 k-points) on 16 vCPUs (AMD EPYC), summing to 7.4 min.", "Together these used 18 vCPU-hours."]}}